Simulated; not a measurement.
{"formula": "Ca2TiSnSi2O10", "space_group": "P-1", "property": "lattice thermal conductivity", "of": {"temperature_K": 300}, "method": {"name": "the phonons' Boltzmann equation with three-phonon, four-phonon and isotope scattering, and wave-like tunnelling between branches, on forces from r²SCAN", "program": "The DFT code, phono3py 4.13 and FourPhonon 1.3, with our own scripts for the force constants", "known_error": "In our test of r²SCAN near 300 K on 7 crystals with such strongly damped phonons, it was typically a factor of 1.4 from the measured value, and mostly too low."}, "notes": ["The crystal is taken as perfectly ordered, and any mixing of its elements on one kind of site, as in a solid solution, would usually lower the conductivity, and greatly if their masses differ widely.", "The conductivity is a mean over directions, for the perfect lattice as it is at 0 K, whether or not that survives to this temperature.", "The force constants were fitted to the forces in 142 randomly displaced supercells, with Born charges found by perturbation theory with r²SCAN.", "The strongest bonds set the cubic forces' share, which says little of a loosely held atom.", "The carriers' medians are weighted by the heat that each mode carries, and that of the free path needn't be the product of the other two. These medians follow whichever modes still carry the heat, so more scattering can raise them.", "Branches are counted from the lowest at each wavevector.", "The phonons' mesh has 441 wavevectors, and a listed mode's share of the heat is that of all its equivalent wavevectors together. The modes nearest Γ also stand for the longer waves that the mesh misses, so their shares, and those of the lowest frequencies, depend on the mesh. The four-phonon rates are sampled at random, so the lifetime and share of a mode that is scattered mostly that way can be far off.", "Tunnelling between branches is in the conductivity, and is left out of the shares of the heat and of the medians.", "Wavevectors q are in the reciprocal axes of the conventional cell.", "The values leave out spin–orbit coupling.", "The remaining notes are on the crystal's structure and ground state.", "In a wide-gap oxide of Ti, V, Nb, Ta, Mo or W, the gap in r²SCAN is typically 0 to 15% below the measured edge of absorption, by our tests."], "caution": "Some of these results are doubtful; see the notes after them.", "values": {"conductivity_W_per_m_K": 2.8, "conductivity_by_axis_W_per_m_K": {"a": 2.9, "b": 3.1, "c": 2.3}, "principal_conductivities_W_per_m_K": [2.1, 3.1, 3.2], "isotopically_pure_conductivity_W_per_m_K": 2.8, "conductivity_in_100_nm_grains_W_per_m_K": 2.4, "conductivity_by_axis_within_one_100_nm_grain_W_per_m_K": {"a": 2.5, "b": 2.7, "c": 1.9}, "frequency_below_which_heat_is_carried_in_100_nm_grains_cm-1": {"50%": 114, "90%": 383}, "percent_of_heat_by_the_lowest_three_branches_in_100_nm_grains": 43, "lattice_thermal_diffusivity_mm2_per_s": 1.2, "isochoric_heat_capacity_MJ_per_m3_K": 2.44, "heat_carriers": {"median_free_path_nm": 6.8, "median_speed_km_per_s": 3.3, "median_lifetime_ps": 2.0, "percent_of_heat_capacity_that_carries_half_the_heat": 1.1}, "frequency_below_which_heat_is_carried_cm-1": {"50%": 95, "90%": 347}, "percent_of_heat_by_frequency_cm-1": {"0 to 50": 28, "50 to 100": 24, "100 to 150": 15, "150 to 200": 8, "200 to 250": 6, "250 to 300": 4, "300 to 350": 4, "350 to 400": 2, "400 to 450": 2, "450 to 500": 1, "over 500": 5}, "percent_of_heat_by_branch": {"1": 18, "2": 23, "3": 12, "4": 6, "5": 8, "6": 3, "7 to 48": 31}, "modes_that_carry_the_most_heat": [{"branch": 2, "at": "q = (0, 0, 1/7)", "equivalent_wavevectors": 2, "frequency_cm-1": 33, "speed_km_per_s": 5.2, "lifetime_ps": 24, "percent_of_heat": 4.4}, {"branch": 1, "at": "q = (0, 0, 1/7)", "equivalent_wavevectors": 2, "frequency_cm-1": 25, "speed_km_per_s": 3.8, "lifetime_ps": 31, "percent_of_heat": 3.0}, {"branch": 1, "at": "q = (0, 1/7, 0)", "equivalent_wavevectors": 2, "frequency_cm-1": 32, "speed_km_per_s": 3.3, "lifetime_ps": 28, "percent_of_heat": 2.6}, {"branch": 3, "at": "q = (0, 0, 1/7)", "equivalent_wavevectors": 2, "frequency_cm-1": 52, "speed_km_per_s": 6.3, "lifetime_ps": 9.1, "percent_of_heat": 2.5}, {"branch": 2, "at": "q = (1/9, 0, 0)", "equivalent_wavevectors": 2, "frequency_cm-1": 37, "speed_km_per_s": 4.9, "lifetime_ps": 14, "percent_of_heat": 2.4}, {"branch": 1, "at": "q = (1/9, 0, −1/7)", "equivalent_wavevectors": 2, "frequency_cm-1": 30, "speed_km_per_s": 4.1, "lifetime_ps": 17, "percent_of_heat": 2.0}, {"branch": 2, "at": "q = (1/9, 0, −1/7)", "equivalent_wavevectors": 2, "frequency_cm-1": 37, "speed_km_per_s": 5.0, "lifetime_ps": 10.0, "percent_of_heat": 1.8}, {"branch": 1, "at": "q = (0, 1/7, −1/7)", "equivalent_wavevectors": 2, "frequency_cm-1": 39, "speed_km_per_s": 4.2, "lifetime_ps": 12, "percent_of_heat": 1.8}], "heat_capacity_weighted_anharmonic_linewidth_percent_of_frequency": 4.1, "cubic_forces_at_classical_thermal_displacements_percent_of_harmonic": 14, "four_phonon_percent_of_heat_carrying_phonons_scattering": 18, "tunnelling_percent_of_conductivity": 20}, "structure": {"cell": {"a": 5.462, "b": 5.534, "c": 7.132, "alpha": 104.47, "beta": 103.35, "gamma": 106.02}, "sites": [["Ca", "2i", 0.3334, 0.6666, 0.2245], ["Ti", "1a", 0, 0, 0], ["Sn", "1b", 0, 0, 0.5], ["Si", "2i", 0.3211, 0.6837, 0.7513], ["O", "2i", 0.0799, 0.9243, 0.2405], ["O", "2i", 0.1001, 0.6843, 0.8735], ["O", "2i", 0.2682, 0.3871, 0.5994], ["O", "2i", 0.3222, 0.8879, 0.6206], ["O", "2i", 0.386, 0.2418, 0.0783]], "relaxed_in": "r²SCAN", "starting_structure": "a calculated one from the Materials Project"}, "ground_state": {"method": "r²SCAN", "program": "dft", "energy_above_hull_meV_per_atom": 1, "magnetic_order": "none"}, "notes_on_the_results": {"notes": ["The direction of the lowest principal value lies 20° from c.", "The conductivity would be 23% higher without four-phonon scattering, and unchanged in the relaxation-time approximation.", "Our own correction for the longest sound waves, which phono3py's mesh samples poorly, gives 12% of the conductivity.", "The grains' walls are taken to scatter every phonon. The conductivity in grains includes 0.57 W/(m K) of tunnelling, which was calculated again with the walls' scattering added to the modes' widths. The values by axis within one grain include tunnelling.", "Tunnelling isn't calculated again for the mean values without four-phonon scattering and with one isotope of each element, but is held at 0.57 W/(m K).", "By the fitted force constants, the lowest optical mode at Γ is 74 cm⁻¹, moving the atoms mostly along c, with 80% of its kinetic energy on Ca and 19% on O; and the lowest mode of the waves that double the cell, at q = (1/2, 0, 0), is 52 cm⁻¹, moving the atoms mostly along c, with 65% of its kinetic energy on Ca, 18% on Sn and 11% on O. A mode can be low because its atoms are heavy, so these shares needn't show which atom is held most loosely.", "At 300 K its phonons are strongly damped. Heat then also shifts their frequencies, which is left out, and can change the value by a third or more.", "A separate calculation of its harmonic spectrum, by frozen waves, found no imaginary mode at its own wavevectors."]}, "run_times": {"this_property": ["Drawing of randomly displaced supercells: 4 s on 4 vCPUs (Intel Xeon).", "r²SCAN single point, 90 runs: from 6 s (80 atoms, 4 k-points) to 35 s (80 atoms, 6 k-points) on 16 vCPUs, summing to 15 min.", "r²SCAN single point, 55 runs: from 10 s to 62 s (both of those: 64 atoms, 4 k-points) on 4 vCPUs, summing to 19 min.", "r²SCAN single point (80 atoms, 2×2×2 k-mesh): 3 s on one H100 GPU.", "r²SCAN DFPT permittivity and Born charges with their ground state (16 atoms, 60 k-points, further k-points of its own for the field's response): 12 s on 16 vCPUs (Intel Xeon).", "phono3py and FourPhonon, phonon Boltzmann transport with three-phonon scattering and randomly sampled four-phonon processes, after a fit of force constants to given forces (16 atoms, 441 three-phonon q-points): 14 min on 16 vCPUs (AMD EPYC).", "Together these used 9.2 vCPU-hours and 3 s of an H100."]}}